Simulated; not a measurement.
{"formula": "Fe6O5F7", "space_group": "C2", "property": "refractive index and optical absorption", "method": {"name": "r²SCAN+U by independent particles, moved to HSE06's gap, without excitons, local fields, phonons or spin–orbit coupling", "program": "dft", "known_error": "We have no test on magnets, and in our tests on 54 other crystals with direct gaps over 1.2 eV, it missed the refractive index measured below the gap by 3% on average."}, "notes": ["In a magnet one shift for all transitions is crude, and those within an ion's own shell, which colour many such crystals, are missing.", "The onsets share the error of HSE06's gap. In our tests on 44 magnetic insulators of 3d metals, HSE06 missed the measured gap, mostly an edge of absorption, by 0.7 eV on average, and was usually too wide.", "Coordinates of k are in the reciprocal axes of the conventional cell.", "The remaining notes are on the crystal's structure and ground state.", "In our tests on five chlorides and bromides, the gap in r²SCAN with a U was up to 1.5 eV too narrow. We have tested no fluoride, whose gap may be several eV too narrow.", "r²SCAN+U can choose the wrong magnetic order, or give one to a crystal that really has none."], "caution": "Some of these results are doubtful; see the notes after them.", "structure": {"cell": {"a": 6.475, "b": 6.797, "c": 9.166, "beta": 90.49}, "sites": [["Fe", "2a", 0, 0, 0], ["Fe", "2b", 0, 0.5337, 0.5], ["Fe", "4c", 0.0122, 0.0385, 0.6548], ["Fe", "4c", 0.0347, 0.544, 0.1591], ["O", "2a", 0, 0.7243, 0], ["O", "4c", 0.1808, 0.034, 0.8352], ["O", "4c", 0.1994, 0.0374, 0.4964], ["F", "2a", 0, 0.3348, 0], ["F", "4c", 0.0078, 0.3348, 0.3156], ["F", "4c", 0.0069, 0.7384, 0.3193], ["F", "4c", 0.2138, 0.0288, 0.1651]], "relaxed_in": "r²SCAN+U (U = 2.5 eV on Fe)", "starting_structure": "a calculated one from the Materials Project"}, "values": {"refractive_index_at_long_wavelengths": 2.01, "electronic_permittivity": 4.04, "refractive_index_at_589_nm": 2.08, "refractive_index_at_589_nm_by_polarisation": {"along b": 1.93, "along c": 2.08, "along a": 2.22}, "birefringence_at_long_wavelengths": 0.254, "birefringence_at_589_nm": 0.294, "abbe_number": null, "onset_of_direct_absorption_at_1_per_μm_eV": 1.66, "onset_above_band_gap_eV": 0.04, "onset_of_direct_absorption_at_10_per_μm_eV": 3.17, "direct_absorption_at_589_nm_per_μm": 0, "efficiency_of_an_ideal_solar_cell_0.5_μm_thick_by_direct_absorption_percent": 13.7}, "ground_state": {"method": "r²SCAN+U", "program": "dft", "energy_above_hull_meV_per_atom": 34, "magnetic_order": "ferrimagnetic"}, "notes_on_the_results": {"notes": ["Every transition is moved up by 0.50 eV, which makes the least direct gap 1.66 eV, as in HSE06. The band gap in HSE06 is 1.62 eV, and without phonons nothing is absorbed between the two.", "The transition across r²SCAN+U's least direct gap, at the zone-boundary point k = (0.5, 0.5, −0.5), is weak: its Kane energy 2|p|²/m is 0.03 eV, as a mean over polarisations. No transition at that point up to 3.0 eV higher has a mean Kane energy of 1 eV.", "Some polarisation reaches 1 per μm at 1.66 eV, but from 2.02 to 2.59 eV none does, and only at 2.83 eV do they all. The first polarisation lies at 3° from c and the last along b, 90° apart. In between, the strongest absorption falls back to 0.00 per μm, at 2.41 eV.", "Up to 9 eV, the mean ε₂, smoothed by 0.1 eV, has peaks of 4.0 at 3.9 eV and 3.0 at 6.5 eV.", "The mean index rises by 0.2550 from 656 to 486 nm, for an Abbe number of 4.2, which doesn't count, since the crystal absorbs at or near those wavelengths.", "Sunlight (AM1.5G) offers 24.8 mA/cm² above the band gap of 1.62 eV, of which a film 500 nm thick on a mirror, with no reflection at its front, absorbs 11.5. With only the radiative loss of a perfect absorber with that gap, a film's efficiency would be 13.7%.", "A weaker band lies below the main absorption, and the onset at 1 per μm may be either's."]}, "run_times": {"this_property": ["HSE06 single point with band energies (18 atoms, 45 k-points, bands at 7 k-points, spin-polarised): 77 s on 16 vCPUs (AMD EPYC).", "r²SCAN+U single point with independent-particle optics (18 atoms, 192 k-points, 48-point k-mesh for the optics, 166 bands, k·p interpolation between the k-points, spin-polarised): 62 s on 16 vCPUs (AMD EPYC).", "r²SCAN+U single point with independent-particle optics (18 atoms, 192 k-points, 1 k-point for the optics, 53 empty bands, spin-polarised): 99 s on 16 vCPUs (AMD EPYC).", "Together these used 63 vCPU-minutes."]}}